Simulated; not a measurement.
{"material": "amorphous Al₆₇Hf₃₃ oxide", "family": "amorphous high-κ oxides", "design": {"base": "Al", "second": "Hf", "second_percent": 33, "third": null, "third_percent": 0, "fourth": null, "fourth_percent": 0, "nitrogen": 0}, "nominal_atomic_percent": {"Al": 25.14, "Hf": 12.38, "O": 62.48}, "method": "One cell of this glass, which learned potentials quenched from the melt and DFT then relaxed. One cell's values scatter about the glass's. Springs kept the hot anions from pairing. So fast a quench leaves more disorder than a real glass has, and the composition may really crystallise or unmix. VASP then calculated the cells in r²SCAN+rVV10 at one k-point, without spin. A cell counts as relaxed if no force is over 0.15 eV/Å. A learned potential proposes how the ions follow a strain or a field, and directions in which it slides are pinned. That can leave one cell's modulus a fifth too high. The moduli are Voigt's averages, an upper bound. Neighbours are counted within 1.32 times the cation's usual distance to its three nearest anions, and their means are over the cations. The mean bond length averages each kind of bond's median. The formation energy is from the elements' crystals and molecules, whose runs had their own cutoff and k-meshes, with no correction. The electrons' responses are plain r²SCAN's. The spectrum is of independent electrons on a finer mesh, with the empty bands raised by HSE06's shift. Tauc's line is fitted where α is 30,000 to 200,000 per cm, and no gap is given where it ends well below the cells' lowest transitions. The index is at 633 nm, from ε∞ in a finite field, with that spectrum's dispersion.", "check_against_measurements": {"summary": "Against measurements on dense films and bulk glasses of oxides and oxynitrides, this method's mean error, and its root-mean-square error in a change, were: density 1% low and 5% (45 cases); Young's modulus 18% low and 21% (29 cases); index 1% high and 3% (34 cases); dielectric constant κ 3% low and 37% (76 cases); Tauc gap 13% low and 23% (31 cases, and 1 with no value). Over amorphous materials of all sorts, they were 1% high and 2% for 50 bond lengths, and 1% high and 13% for 53 coordination numbers. No formation energy or thermal conductivity was compared.", "properties": {"density": {"bar": "met", "least_change_taken_as_resolved": "12%"}, "Young's modulus": {"bar": "missed, with an error in a change of 21% (23% among films), against a bar of 11% and 64% for predicting no change", "least_change_taken_as_resolved": "26%"}, "refractive index": {"bar": "missed, with an error in a change of 4.1% among films, against a bar of 3.5% and 19% for predicting no change", "least_change_taken_as_resolved": "7%"}, "dielectric constant κ": {"bar": "missed, with an error in a change of 37% (45% among films), against a bar of 15% and 90% for predicting no change", "least_change_taken_as_resolved": "57%"}, "Tauc gap": {"bar": "missed, with an error in a change of 23%, against a bar of 9% and 39% for predicting no change", "least_change_taken_as_resolved": "26%"}, "mean bond length": {"bar": "missed, with an error in a change of 2.7% among films, against a bar of 2% and 22% for predicting no change", "least_change_taken_as_resolved": "4%"}, "mean coordination number": {"bar": "missed, with an error in a change of 13% (15% among films), against a bar of 10% and 69% for predicting no change", "least_change_taken_as_resolved": "17%"}}}, "atoms_in_the_cell": {"Al": 24, "Hf": 12, "O": 60}, "density_g_per_cm3": 5.56, "youngs_modulus_gpa": 139.795, "mean_coordination": 5.111, "mean_bond_length_angstrom": 1.923, "formation_energy_ev_per_atom": -3.405, "bulk_modulus_gpa": 71.801, "shear_modulus_gpa": 59.462, "failures": [], "structure_from_the_learned_potential": {"cubic_cell_side_angstrom": 10.404, "positions_angstrom": {"Al": [[0.734, 9.341, 0.817], [6.684, 1.126, 7.944], [8.004, 6.627, 0.931], [1.636, 4.699, 2.045], [5.656, 2.301, 0.328], [1.995, 5.931, 6.168], [3.911, 7.832, 4.587], [7.005, 2.029, 3.029], [8.157, 8.821, 7.947], [4.912, 6.343, 7.151], [6.27, 8.785, 5.609], [3.898, 9.606, 0.681], [5.973, 4.788, 1.276], [3.042, 8.106, 9.024], [10.107, 2.82, 1.535], [5.663, 7.718, 9.992], [8.824, 8.669, 3.342], [1.693, 9.486, 6.66], [0.365, 3.49, 6.255], [4.104, 3.774, 7.056], [2.411, 2.917, 4.582], [1.076, 7.673, 3.685], [3.567, 6.748, 1.755], [1.524, 3.529, 9.274]], "Hf": [[8.256, 4.048, 9.256], [10.073, 1.148, 8.738], [7.305, 4.058, 6.226], [3.34, 1.261, 8.638], [0.586, 0.468, 4.023], [5.702, 9.721, 2.885], [7.694, 9.981, 0.266], [4.562, 0.979, 5.56], [9.025, 6.592, 6.158], [8.617, 4.462, 3.569], [2.72, 1.734, 1.816], [0.286, 6.676, 8.984]], "O": [[5.943, 2.992, 1.925], [7.551, 5.365, 2.13], [9.606, 7.912, 7.78], [4.258, 7.928, 2.871], [0.407, 0.021, 7.38], [9.778, 7.257, 4.262], [6.422, 1.022, 9.78], [7.732, 2.641, 7.741], [1.422, 3.444, 0.722], [5.736, 9.073, 0.808], [5.142, 7.305, 5.727], [6.467, 3.822, 10.088], [10.344, 4.439, 2.492], [1.248, 8.14, 9.967], [7.145, 3.198, 4.451], [5.049, 1.981, 7.534], [6.166, 10.35, 6.611], [4.409, 0.487, 1.826], [9.15, 5.864, 10.168], [3.428, 5.478, 6.982], [7.259, 0.451, 2.004], [3.038, 0.285, 6.791], [8.635, 2.673, 2.584], [1.564, 5.289, 9.341], [9.764, 10.222, 0.04], [5.889, 1.028, 4.016], [0.095, 3.165, 8.003], [3.928, 2.164, 0.029], [9.37, 4.222, 5.529], [6.389, 6.326, 0.285], [2.586, 3.53, 2.943], [0.388, 8.862, 2.508], [7.072, 8.657, 3.978], [2.83, 1.213, 3.894], [2.833, 3.193, 8.104], [3.955, 2.954, 5.485], [4.736, 7.398, 8.515], [1.873, 6.457, 2.283], [9.318, 2.682, 10.301], [0.668, 1.476, 2.24], [8.265, 5.305, 7.659], [0.435, 5.975, 6.949], [2.248, 10.163, 1.106], [2.192, 7.983, 7.473], [2.394, 6.956, 4.771], [4.617, 9.453, 4.763], [3.724, 7.759, 0.31], [4.319, 5.233, 1.584], [8.22, 0.129, 8.36], [5.662, 4.713, 7.171], [0.795, 2.069, 5.242], [1.689, 4.336, 5.448], [7.552, 5.717, 5.037], [9.195, 10.222, 4.103], [1.507, 1.533, 9.447], [7.551, 8.039, 6.531], [3.702, 9.782, 9.307], [7.261, 8.391, 9.39], [8.353, 8.229, 1.594], [1.41, 9.217, 4.911]]}}, "structure_relaxed_by_dft": {"cubic_cell_side_angstrom": 10.385, "positions_angstrom": {"Al": [[0.733, 9.336, 0.823], [6.67, 1.125, 7.934], [7.987, 6.614, 0.919], [1.633, 4.69, 2.021], [5.638, 2.283, 0.343], [1.996, 5.92, 6.155], [3.894, 7.825, 4.571], [6.999, 2.021, 3.025], [8.138, 8.803, 7.93], [4.916, 6.334, 7.135], [6.25, 8.768, 5.6], [3.899, 9.586, 0.692], [5.96, 4.774, 1.271], [3.04, 8.097, 9.009], [10.088, 2.806, 1.532], [5.649, 7.703, 9.969], [8.811, 8.648, 3.336], [1.684, 9.468, 6.647], [0.365, 3.494, 6.249], [4.1, 3.772, 7.052], [2.406, 2.915, 4.572], [1.075, 7.651, 3.668], [3.555, 6.738, 1.745], [1.518, 3.518, 9.26]], "Hf": [[8.246, 4.048, 9.24], [10.042, 1.153, 8.712], [7.291, 4.037, 6.211], [3.334, 1.259, 8.615], [0.583, 0.47, 4.018], [5.7, 9.701, 2.88], [7.686, 9.962, 0.258], [4.547, 0.985, 5.542], [9.003, 6.581, 6.152], [8.602, 4.458, 3.563], [2.721, 1.737, 1.805], [0.299, 6.674, 8.964]], "O": [[5.93, 2.986, 1.931], [7.533, 5.356, 2.12], [9.59, 7.903, 7.765], [4.228, 7.94, 2.851], [0.388, 0.026, 7.34], [9.758, 7.225, 4.246], [6.393, 1.012, 9.759], [7.733, 2.624, 7.729], [1.425, 3.416, 0.717], [5.731, 9.05, 0.81], [5.122, 7.291, 5.706], [6.466, 3.794, 10.076], [10.323, 4.434, 2.473], [1.251, 8.136, 9.958], [7.134, 3.186, 4.44], [5.046, 1.993, 7.515], [6.151, 10.325, 6.613], [4.424, 0.509, 1.808], [9.132, 5.85, 10.137], [3.425, 5.474, 6.98], [7.251, 0.455, 1.997], [3.028, 0.283, 6.783], [8.629, 2.659, 2.586], [1.565, 5.28, 9.35], [9.753, 10.208, 0.04], [5.887, 1.024, 4.016], [0.084, 3.174, 7.996], [3.913, 2.178, 0.021], [9.352, 4.212, 5.514], [6.373, 6.303, 0.268], [2.568, 3.525, 2.937], [0.375, 8.848, 2.507], [7.065, 8.635, 3.974], [2.838, 1.211, 3.896], [2.816, 3.185, 8.079], [3.947, 2.961, 5.478], [4.733, 7.402, 8.485], [1.861, 6.45, 2.268], [9.305, 2.672, 10.282], [0.665, 1.46, 2.231], [8.255, 5.292, 7.637], [0.438, 5.96, 6.941], [2.255, 10.138, 1.129], [2.173, 7.972, 7.473], [2.388, 6.935, 4.754], [4.613, 9.439, 4.751], [3.728, 7.737, 0.3], [4.304, 5.223, 1.579], [8.2, 0.126, 8.359], [5.659, 4.705, 7.173], [0.794, 2.07, 5.236], [1.687, 4.331, 5.437], [7.529, 5.698, 5.03], [9.176, 10.195, 4.121], [1.5, 1.52, 9.42], [7.519, 8.008, 6.527], [3.698, 9.771, 9.303], [7.252, 8.365, 9.374], [8.333, 8.213, 1.59], [1.424, 9.193, 4.894]]}}, "run_times": ["melt and quench on the learned potential PET-MAD-S 1.6 (with VASP's single points, to correct its pressure), 6 runs (96 to 104 atoms): 6,363 to 7,626 s each on 4 vCPUs (AMD EPYC).", "r²SCAN+rVV10 relaxation in VASP, 6 runs (96 to 104 atoms): 245 to 348 s each on 16 vCPUs (AMD EPYC, Intel Xeon).", "r²SCAN response to a field in VASP, 4 runs (96 to 104 atoms): 639 to 1,336 s each on 16 vCPUs (AMD EPYC, Intel Xeon).", "r²SCAN+rVV10 force constants in VASP, 4 runs (96 to 104 atoms): 453 to 756 s each on 16 vCPUs (AMD EPYC, Intel Xeon).", "r²SCAN+rVV10 elastic constants in VASP, 6 runs (96 to 104 atoms): 577 to 1,031 s each on 16 vCPUs (AMD EPYC, Intel Xeon).", "HSE06 levels in VASP, 4 runs (96 to 104 atoms): 126 to 203 s each on 16 vCPUs (AMD EPYC).", "r²SCAN optical spectrum in VASP, 4 runs (96 to 104 atoms): 306 to 598 s each on 16 vCPUs (AMD EPYC, Intel Xeon)."]}